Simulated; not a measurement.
{"formula": "Ca2ScGaS5", "space_group": "Cmc2_1", "property": "Seebeck coefficient against doping and temperature", "of": {"carriers": "holes"}, "method": {"name": "Boltzmann equation at a constant relaxation time, on r²SCAN's bands with spin–orbit coupling", "program": "The DFT code and BoltzTraP2 26.3.1", "known_error": "In our only tests with gaps over 1 eV in r²SCAN, on three oxides and TiCoSb, whose gaps reach 2.2 eV, it fell short of all 14 measured coefficients, typically by a third. Our checks add no k-points between the lines that a note describes, so a value can occasionally be off by several times what they show, above all where many bands cross near an edge, as in a supercell."}, "notes": ["Each mass is that of one parabolic band with as many holes and the same conductivity or Seebeck coefficient.", "The values without an axis are for grains of all orientations side by side.", "While one sign of carrier conducts, the coefficient depends on how the relaxation time changes with energy, and not on its length. The second set of values has scattering in proportion to the density of states, which in doped crystals missed measurements by more, nearly always falling short, and sometimes had the wrong sign.", "Doping only moves the Fermi level in the static crystal's bands, which is crude at 10²¹ per cm³. Phonon drag and polarons are left out, and whether the crystal can be so doped or so heated isn't calculated.", "The remaining notes are on the crystal's structure and ground state.", "The gap in r²SCAN is typically 20 to 30% too narrow, by our tests."], "caution": "Some of these results are doubtful; see the notes after them.", "values": {"net_doping_per_cm3": [1e+18, 1e+19, 1e+20, 1e+21], "seebeck_coefficient_microvolt_per_K": {"300 K": [526, 334, 176, 66], "600 K": [664, 467, 277, 118], "900 K": [731, 533, 338, 161]}, "seebeck_coefficient_with_scattering_by_density_of_states_microvolt_per_K": {"300 K": [420, 227, 74, 19], "600 K": [553, 356, 172, 56], "900 K": [632, 434, 243, 91]}, "seebeck_coefficient_by_axis_microvolt_per_K": {"a": {"300 K": [552, 358, 193, 89], "600 K": [697, 499, 309, 146], "900 K": [765, 567, 371, 189]}, "b": {"300 K": [556, 363, 192, 46], "600 K": [659, 461, 266, 86], "900 K": [703, 505, 308, 117]}, "c": {"300 K": [481, 288, 138, null], "600 K": [622, 425, 240, null], "900 K": [null, null, null, null]}}, "conductivity_over_relaxation_time_1e18_per_ohm_m_s": {"300 K": [0.022, 0.21, 1.8, 13], "600 K": [0.015, 0.15, 1.5, 11], "900 K": [0.012, 0.12, 1.2, 10]}, "conductivity_over_relaxation_time_by_axis_1e18_per_ohm_m_s": {"a": {"300 K": [0.021, 0.2, 1.9, 17], "600 K": [0.018, 0.18, 1.8, 17], "900 K": [0.017, 0.17, 1.7, 16]}, "b": {"300 K": [0.02, 0.2, 1.9, 13], "600 K": [0.016, 0.15, 1.5, 11], "900 K": [0.011, 0.11, 1.1, 8.4]}, "c": {"300 K": [0.025, 0.24, 1.7, null], "600 K": [0.012, 0.12, 1.1, null], "900 K": [null, null, null, null]}}, "fermi_level_below_the_valence_band_top_eV": {"300 K": [-0.09, -0.03, 0.05, 0.17], "600 K": [-0.26, -0.14, -0.01, 0.15], "900 K": [-0.46, -0.28, -0.09, 0.12]}, "conductivity_mass_in_electron_masses": {"300 K": [1.3, 1.3, 1.5, 2.2], "600 K": [1.8, 1.9, 1.9, 2.5], "900 K": [2.3, 2.3, 2.4, 2.8]}, "seebeck_mass_in_electron_masses": {"300 K": [1.3, 1.3, 1.7, 2.2], "600 K": [1.9, 1.9, 2.0, 2.2], "900 K": [2.1, 2.1, 2.1, 2.3]}, "highest_power_factor_over_relaxation_time_1e10_W_per_m_K2_s": {"300 K": 6.9, "600 K": 17, "900 K": 26}, "doping_at_that_power_factor_per_cm3": {"300 K": 3e+20, "600 K": 6e+20, "900 K": 1e+21}, "seebeck_coefficient_at_that_power_factor_microvolt_per_K": {"300 K": 116, "600 K": 151, "900 K": 161}, "gap_of_these_bands_eV": 2.11}, "structure": {"cell": {"a": 3.762, "b": 16.899, "c": 11.946}, "sites": [["Ca", "4a", 0, 0.1141, 0], ["Ca", "4a", 0, 0.1299, 0.3563], ["Sc", "4a", 0, 0.2108, 0.6486], ["Ga", "4a", 0, 0.4425, 0.2409], ["S", "4a", 0, 0.0482, 0.6309], ["S", "4a", 0, 0.289, 0.0045], ["S", "4a", 0, 0.3119, 0.3007], ["S", "4a", 0, 0.3567, 0.6725], ["S", "4a", 0, 0.497, 0.9045]], "relaxed_in": "r²SCAN", "starting_structure": "a calculated one from the Alexandria database"}, "ground_state": {"method": "r²SCAN", "program": "dft", "energy_above_hull_meV_per_atom": 31, "magnetic_order": "none"}, "notes_on_the_results": {"notes": ["The bands have a gap of 2.11 eV, against a gap of 2.12 eV without spin–orbit coupling.", "Within 0.3 eV of their top, the valence bands have maxima at Γ (one valley), at Γ (one valley, 0.06 eV lower), at the zone-boundary point k = (0, 0, 0.5) (one valley, in one spin–orbit branch, 0.14 eV lower) and at Γ (one valley, 0.17 eV lower). Here k is in the reciprocal axes of the conventional cell. Valleys with a barrier of under 15 meV between them count as one. Where the coupling parts the spins, a valley that is named for a point may lie beside it. Where two bands cross, the interpolation can make the crossing look like a valley.", "The sums count the calculated bands' states within 1.2 eV of the band edges, with BoltzTraP2's limit on the Fermi function's argument (fd._FD_XMAX) set to 60. For the second set, our script finds the mean squared velocity at each energy in bins of 0.005 meV, on up to eight randomly shifted k-meshes.", "BoltzTraP2 interpolated the bands from 234 k-points that symmetry leaves distinct, and misses further points near the edges by about 1 meV. The crystal's lattice planes lie up to 11.9 Å apart, so each k-point near a band edge was put on a line of 12 across the zone, at right angles to those planes. As a check, the sums were repeated with lines of half as many, and with a Fourier series that is smoother from one line to the next, each time with other random shifts. That changes the given tables of Seebeck coefficients and conductivities by 5% or less, with a coefficient's size taken as at least 86 μV/K and at most 500. Any that it changes by over 5%, or doesn't give, is null, as is an axis's coefficient wherever its conductivity is. So is any mass or power factor that rests on one, or itself changes by over 10%, or whose best doping isn't settled.", "The highest power factor is sought among the dopings of 10¹⁷ to 10²¹ per cm³ that give the coefficient the carriers' own sign, and leave the Fermi level within 0.5 eV of the gap. At 900 K it is still rising at one of those limits."]}, "run_times": {"this_property": ["r²SCAN+SOC single point with band energies, 3 runs (18 atoms, 24 k-points): from 26 s (bands at 30 k-points) to 2.9 min (bands at 28 k-points) on 16 vCPUs, summing to 4.1 min.", "r²SCAN+SOC single point with band energies (18 atoms, 24 k-points, bands at 138 k-points): 4.1 min on 16 vCPUs (Intel Xeon).", "BoltzTraP2, band interpolation and Boltzmann transport, 3 runs (18 atoms, 32 bands): from 23 s (234 irreducible k-points) to 34 s (154 irreducible k-points) on 4 vCPUs (AMD EPYC), summing to 86 s.", "BoltzTraP2, band interpolation and search for valleys (18 atoms, 32 bands, 102 irreducible k-points): 3 s on 4 vCPUs (Intel Xeon).", "Together these used 2.3 vCPU-hours."]}}